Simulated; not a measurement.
{"kind": "the pinning of a ferroelectric domain wall by a point defect", "material": "HfO₂", "phase": "the polar orthorhombic phase (Pca2₁), with its long axis a, its polar and spacer layers of oxygen stacked along b, and its polar axis c. Its non-polar parent is taken as the cubic fluorite", "condition": "a bulk crystal strained across its polar axis, by −1% in both directions, with c relaxed, as in a film", "wall": "180° wall on (010), with the tetragonal pattern kept and the polar layers in register", "domains": "B is A under the operation (−a,b,−c) about a cation's site of the cubic fluorite. The tetragonal pattern is the oxygen columns' alternating shift along a.", "route": "As the wall moves, each oxygen stays within its own tetrahedron of cations.", "defect": "Si in place of Hf, neutral", "site": "at (0, 0, 0) of the non-polar parent's cell", "method": "Plane-wave PAW DFT at 0 K, with no applied field and no zero-point energy, in our DFT code, whose builds are named with the runs below. The main method is r²SCAN+rVV10, on whose forces the structures were relaxed. The periodic cell has 216 sites and two walls, and is 45 Å long. Its vectors are held at the clean cell's, midway through a step. The defect repeats every 7.3 Å along the wall, one to 53 Å², and every energy is for that area. One wall was put at 4 places, 5.0 Å apart. At each, the defect began on its own site, wherever the switching had carried that, and its diffusion wasn't searched. Deep in a domain the defect lies 13.7 Å or more from either wall. Each time DFT relaxed it, the learned potential PET-MAD then relaxed 11 shaken copies, and DFT tried the lowest other forms that it found, and those from the wall's other places, if any. PET-MAD also relaxed up to 8 starts each time with one nearby oxygen moved by about 1 Å. DFT tried up to three low forms from those, and any like forms from the other places, short of a hop, which lowered none of the structures. A wall's stated distance leaves out any slide or lean of under a fifth of a step. At its lowest place, the host's moves and any empty site count from a clean cell whose wall lies only about there, which can shift them by 0.1 Å or more. A climbing elastic band joins each place to the next. It began on the clean wall's path, and on another too where PET-MAD found a lower one from other orders of the moving rows. The values in r²SCAN, PBEsol, LDA and HSE06 are single points on the main method's structures, stretched to each one's own lattice, which tend to agree better than separate relaxations would. At this wall the LDA can favour the form halfway through a step, where it usually has no point. So its barriers, which count from a band's ends, can lie far under its highest climbs, as they did by 21 to 69% in three alloys that are rich in Zr. Our DFT code's energies are on a shifted 2×2×1 k-mesh, at a cutoff of 540 eV (510 in HSE06). Its search for lower electronic states was on for each of those points, which were closed shells, without spin.", "numerical_checks": "For 55 cases in AlN, GaN and ZnO, a cell of 1.5 or 2 times the area, with longer columns, changed 54 bindings by 0.012 eV on average (7% of their mean size, and 0.15 eV at most, though some under 0.04 eV rose by half or more), and one by 0.22 eV, or 46% (GaN's N vacancy with a charge of +3, which took another form in the wider cell). But the barrier through the defect, less the clean wall's, fell in 46 of the 47 that have one, on average by about 100% of its mean size, and in nine enough to change its sign. For three defects in PbTiO₃, at 2.25 times the area, those two changes were 27% and 87%. For six at HfO₂'s Pbca wall, at twice the area, they were 7% and 104%, and for a charged vacancy the second changed sign. At another of HfO₂'s (010) walls three bindings fell by 8 to 38%, most for a charged vacancy that had held the wall partway through a step. So barriers, and such bindings, hold only for the cell that is named. Other walls of fluorites, and the niobates, hadn't been compared so. In 16 cases VASP's bindings on the same structures differed by 4% on average. Three times as many shaken copies changed none of 15 defects in AlN, HfO₂ and PbTiO₃ by over 1 meV, but shakes can miss a lower form altogether. Only fluorites can have had such starts, and the method says if they did. ", "series": ["The 180° wall on (010), with the tetragonal pattern kept and the polar layers in register, moving so that each oxygen stays within its own tetrahedron of cations, in HfO₂, a bulk crystal strained across its polar axis, by −1% in both directions, with c relaxed, as in a film, with a defect at (0, 0, 0) of the non-polar parent's cell, in a supercell of 216 sites, changing the defect", "The 180° wall on (010), with the tetragonal pattern kept and the polar layers in register, moving so that each oxygen stays within its own tetrahedron of cations, in HfO₂, with Si in place of Hf, neutral, at (0, 0, 0) of the non-polar parent's cell, changing the biaxial strain"], "lab_check": "No measured wall energy, barrier or binding energy was found for HfO₂ or ZrO₂, so these values are unchecked. Of the first twelve 180° walls calculated in Hf₀.₅Zr₀.₅O₂, the main method's lowest is the one that is locally Pbca, which is the one that has been imaged (PMC8814215). That is a weak test, since earlier calculations agree. A preprint's line scans find more La at two of HfO₂'s walls than in the domains (arXiv:2603.15041), and our mark, set beforehand, was that La paired with a vacancy binds by over 0.05 eV at more than half of the walls. It does so at four of the six that were calculated, one of them by only 0.07 eV, and the other two give no binding, since the vacancy hops. That too is weak, as it tests only a sign, and our rule for telling a hop was settled after those runs.", "doubts": ["Some of these results are doubtful; see the notes after them."], "frame": "The wall lies in the xy plane, with the domain A above it and B below, and a step moves it upwards, so that B grows. From the non-polar parent, A's cations are shifted against its anions towards +x, and B's towards −x, and at a 90° wall both towards +z as well. A row is a line of atoms along x.", "meanings": "The binding energy is how far the lowest of the wall's places lies below the defect deep in the domain that it prefers. It's about zero or negative for a defect that repels the wall. The highest climb is the largest rise from any place to a later one as the wall passes, where steps beyond those calculated are taken to have the clean barrier.", "binding_energy_eV": {"r²SCAN+rVV10": 0.795, "r²SCAN": 0.795, "PBEsol": 0.704, "LDA": 0.764, "HSE06": 0.818}, "energy_deep_in_B_less_that_deep_in_A_eV": {"r²SCAN+rVV10": 0.0, "r²SCAN": 0.0, "PBEsol": 0.0, "LDA": 0.0, "HSE06": 0.0}, "clean_wall's_barrier_eV": {"r²SCAN+rVV10": 0.213, "r²SCAN": 0.235, "PBEsol": 0.182, "LDA": 0.128, "HSE06": 0.193}, "highest_climb_to_pass_the_defect_upwards_and_downwards_eV": {"r²SCAN+rVV10": [1.007, 1.065], "r²SCAN": [1.03, 1.045], "PBEsol": [0.885, 0.887], "LDA": [0.892, 0.933], "HSE06": [1.011, 1.011]}, "agreement": "The methods agree on the sign of the defect's binding energy to the wall, and span 14% of the largest value. The methods agree on the sign of the highest climb to pass the defect, in the harder direction, less the clean wall's barrier, and span 17% of the largest value.", "as_the_wall_passes": {"states": ["defect deep in A", "wall 8.7 Å below the defect", "top of band 1", "wall 1.2 Å below the defect", "top of band 2", "wall 1.1 Å above the defect", "defect deep in B"], "energies_eV": {"r²SCAN+rVV10": [0.0, 0.159, 0.27, -0.795, -0.348, -0.55, 0.0], "r²SCAN": [0.0, 0.123, 0.25, -0.795, -0.369, -0.542, 0.0], "PBEsol": [0.0, 0.084, 0.183, -0.704, -0.333, -0.576, 0.0], "LDA": [0.0, 0.105, 0.169, -0.764, -0.34, -0.602, 0.0], "HSE06": [0.0, 0.087, 0.189, -0.818, -0.38, -0.551, 0.0]}}, "in_r²SCAN+rVV10": {"clean_wall_energy_mJ_per_m2": 465, "single_domain": {"lattice_Å": {"a": 5.179, "b": 4.967, "c": 5.076}, "tensile_stress_GPa": {"a": -5.3, "b": -5.1, "c": 0.0}, "change_of_polarisation_as_the_wall_passes_by_Berry_phases_µC_per_cm2": 114.3}, "deep_in_A": {"Si in place of Hf": {"distances_to_the_nearest_counter_ions_Å": [1.68, 1.71, 1.79, 1.81, 1.88, 2.85, 2.87, 3.11], "Bader_charge": 3.28}, "furthest_move_of_a_host_atom": "O, by 0.37 Å"}, "deep_in_B": {"Si in place of Hf": {"distances_to_the_nearest_counter_ions_Å": [1.68, 1.71, 1.79, 1.81, 1.88, 2.85, 2.87, 3.11], "Bader_charge": 3.28}, "furthest_move_of_a_host_atom": "O, by 0.37 Å"}, "at_the_lowest_of_the_wall's_places": {"Si in place of Hf": {"distances_to_the_nearest_counter_ions_Å": [1.67, 1.69, 1.69, 1.69, 2.58, 2.64, 2.65, 2.68], "Bader_charge": 3.3}, "furthest_move_of_a_host_atom": "O, by 0.50 Å"}}, "from_the_last_filled_level_to_the_first_empty_one_on_the_k-mesh_deep_in_A_deep_in_B_and_at_the_lowest_place_eV": {"r²SCAN+rVV10": [4.85, 4.86, 4.96], "HSE06": [5.96, 5.97, 6.1], "with_the_walls_and_no_defect": {"r²SCAN+rVV10": 5.06, "HSE06": 6.19}}, "structure_in_r²SCAN+rVV10": {"about": "The atoms within 3.9 Å of the defect at the lowest of the wall's places, in Å from it.", "atoms": ["Si 0.000 0.000 0.000", "O 0.928 -0.860 -1.085", "O -1.079 0.910 -0.932", "O 1.043 0.925 0.961", "O -0.997 -0.936 1.000", "O 1.472 -1.632 1.345", "O 1.431 1.629 -1.514", "O -1.428 1.552 1.602", "O -1.539 -1.667 -1.430", "Hf 2.439 -0.077 2.403", "Hf -0.023 -2.453 2.426", "Hf -2.489 -0.091 2.424", "Hf 2.454 0.023 -2.465", "Hf -2.461 2.482 0.127", "Hf -2.510 -0.014 -2.451", "Hf 2.497 2.504 -0.072", "O 0.705 -0.652 3.417", "Hf -0.050 -2.612 -2.454", "Hf -0.037 2.651 -2.466", "Hf -2.579 -2.675 -0.072", "Hf 2.615 -2.697 0.127", "Hf -0.065 2.821 2.487"]}, "notes_on_the_results": {"doubts": ["At 2 of its places the flat wall was no minimum, and all or part of it moved with no barrier.", "At its lowest place the wall is partway through a step. Holding it there costs more for a larger area, so the binding depends on the defects' spacing."]}, "run_times": ["r²SCAN+rVV10 relaxation of the unit cell in our DFT code, with starts or steps proposed by the learned potential PET-MAD, and its Berry phases, 2 runs (12 atoms): 73 to 95 s each on 8 vCPUs (AMD EPYC).", "r²SCAN+rVV10 relaxations and elastic bands of a clean wall in our DFT code, with starts or steps proposed by the learned potential PET-MAD and a rough term for long-range fields (108 atoms): 9,140 s on 16 vCPUs (Intel Xeon).", "r²SCAN+rVV10 single points in our DFT code, with a search for lower electronic states, 3 runs (108 to 216 atoms): 713 to 3,915 s each on 16 vCPUs (AMD EPYC, Intel Xeon).", "r²SCAN+rVV10 relaxations and elastic bands of the clean wall in the defect's cell, in our DFT code, with starts or steps proposed by the learned potential PET-MAD (216 atoms): 5,732 s on 32 vCPUs (Intel Xeon).", "r²SCAN+rVV10 relaxations of the defect with the wall at one place, in our DFT code, with starts or steps proposed by the learned potential PET-MAD, 6 runs (216 atoms): 608 to 1,533 s each on 16 vCPUs (AMD EPYC, Intel Xeon).", "r²SCAN+rVV10 relaxations in our DFT code, where the defect's forms at the wall's places differed, from each other's (216 atoms): 4,824 s on 16 vCPUs (Intel Xeon).", "a search by the learned potential PET-MAD for forms of the defect with one anion moved far, and r²SCAN+rVV10 relaxations in our DFT code of any low ones, 6 runs: 105 to 253 s each on 16 vCPUs (AMD EPYC, Intel Xeon).", "r²SCAN+rVV10 elastic bands of one step of the wall, in our DFT code, with starts or steps proposed by the learned potential PET-MAD, 2 runs (216 atoms): 3,701 to 7,887 s each on 16 vCPUs (Intel Xeon).", "r²SCAN relaxation of the unit cell in our DFT code, with starts or steps proposed by the learned potential PET-MAD, and its Berry phases, 2 runs (12 atoms): 61 to 95 s each on 8 vCPUs (AMD EPYC).", "r²SCAN single points in our DFT code, with a search for lower electronic states, 2 runs (216 atoms): 1,873 to 2,234 s each on 16 vCPUs (AMD EPYC).", "PBEsol relaxation of the unit cell in our DFT code, with starts or steps proposed by the learned potential PET-MAD, and its Berry phases, 2 runs (12 atoms): 63 to 70 s each on 8 vCPUs (AMD EPYC).", "PBEsol single points in our DFT code, with a search for lower electronic states, 2 runs (216 atoms): 318 to 570 s each on 16 vCPUs (AMD EPYC).", "LDA relaxation of the unit cell in our DFT code, with starts or steps proposed by the learned potential PET-MAD, and its Berry phases, 2 runs (12 atoms): 55 to 97 s each on 8 vCPUs (AMD EPYC).", "LDA single points in our DFT code, with a search for lower electronic states, 2 runs (216 atoms): 711 to 1,158 s each on 16 vCPUs (Intel Xeon).", "HSE06 relaxation of the unit cell in our DFT code, with starts or steps proposed by the learned potential PET-MAD, 2 runs (12 atoms): 63 to 91 s each on 8 vCPUs (AMD EPYC).", "HSE06 single points in our DFT code, with a search for lower electronic states (216 atoms): 6,193 s on 32 vCPUs (Intel Xeon).", "HSE06 single points in our DFT code, with a search for lower electronic states (216 atoms): 244 s on one H100."]}